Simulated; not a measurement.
{"formula": "LaHS", "space_group": "P6_3/mmc", "property": "spin–orbit splittings at the band edges", "method": {"name": "r²SCAN with spin–orbit coupling", "program": "dft", "known_error": "In our tests on 11 semiconductors with no atom heavier than tellurium, r²SCAN's split-off energies were typically 5% under the measured ones (in Carrier and Wei, arXiv:cond-mat/0403409), while its gaps are usually too narrow, and its spin splittings have had only one test against measurement (Sakano et al., arXiv:1205.3005)."}, "notes": ["The bands, and so the gap, were made self-consistent with spin–orbit coupling, with no atom moved.", "The crystal has an inversion, which with time reversal keeps every level twofold, so no band's spins are split.", "Coordinates of k are in the reciprocal axes of the conventional cell.", "The remaining notes are on the crystal's structure and ground state.", "The gap in r²SCAN is typically 20 to 30% too narrow, by our tests."], "caution": "The crystal's structure or ground state is in some doubt; see the notes after the results.", "structure": {"cell": {"a": 4.054, "c": 7.652}, "sites": [["La", "2c", "1/3", "2/3", 0.25], ["H", "2d", "1/3", "2/3", 0.75], ["S", "2a", 0, 0, 0]], "relaxed_in": "r²SCAN", "starting_structure": "a calculated one, made by putting other elements into a structure from the Materials Project or the Crystallography Open Database and relaxing it with the learned potential PET-OMat"}, "values": {"r²SCAN_gap_without_the_coupling_eV": 2.68, "r²SCAN_gap_with_the_coupling_eV": 2.68, "valence_top_at": "near k = (0, 0, 0.33)", "conduction_bottom_at": "Γ", "valence_spin_splitting_meV": 0, "valence_spin_splitting_coefficient_α_eV_Å": 0, "conduction_spin_splitting_meV": 0, "conduction_spin_splitting_coefficient_α_eV_Å": 0}, "ground_state": {"method": "r²SCAN", "program": "dft", "energy_above_hull_meV_per_atom": 0, "magnetic_order": "none"}, "notes_on_the_results": {"notes": ["Without the coupling, neither edge is a threefold level that lies clear of the other bands, so no split-off energy is given.", "The remaining notes are on the crystal's structure and ground state.", "Learned potentials relaxed some other structures of this formula and put them higher, and DFT didn't calculate them, so one may still be lower."]}, "run_times": {"this_property": ["r²SCAN+SOC single point with band energies (6 atoms, 108 k-points, with a search for the band edges over many further k-points): 6 s on 16 vCPUs (Intel Xeon)."]}}